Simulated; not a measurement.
{"material": "amorphous Si oxynitride with 11% N", "nominal_atomic_percent": {"N": 7.2, "O": 58.27, "Si": 34.53}, "how_its_cells_were_made": "The learned potential PET-MAD-S 1.6 cooled 6 melts of about 100 atoms (starting temperature 4200 to 4500 K) at 93 to 99 K/ps, with its pressure corrected to DFT's, to 45% of their starting temperature, and then to 300 K in a few ps. VASP, in r²SCAN+rVV10 without spin, then relaxed each glass's atoms and volume at 0 K. Springs kept the hot anions from pairing. So fast a quench leaves more disorder than a real glass has, and the composition may really crystallise or unmix.", "cell": "Number 3 of 6. One cell's values scatter about the glass's.", "atoms_in_the_cell": {"N": 8, "O": 58, "Si": 35}, "structure": {"method": "A learned potential's quench, last relaxed in r²SCAN+rVV10 by our DFT code.", "cubic_cell_side_angstrom": 11.515, "positions_angstrom": {"N": [[3.3, 10.72, 8.04], [7.87, 8.56, 8.3], [8.63, 5.68, 7.82], [10.26, 2.72, 0.03], [8.63, 10.13, 1.39], [1.12, 0.72, 11.3], [7.13, 7.98, 10.95], [9.77, 10.05, 6.56]], "O": [[8.64, 1.29, 1.85], [2.21, 7.38, 1.75], [4.52, 4.29, 7.95], [5.32, 9.52, 9.38], [3.72, 0.96, 4.44], [5.79, 3.6, 2.16], [1.26, 0.95, 3.95], [6.27, 0.8, 5.11], [3.77, 5.17, 1.45], [11.12, 6.65, 3.14], [10.09, 4.36, 2.97], [6.08, 5.42, 4.08], [10.48, 7.73, 7.72], [4.83, 6.75, 8.95], [2.66, 6.33, 8.13], [7.5, 10.5, 10.24], [9.48, 0.37, 11.06], [0.43, 9.03, 2.88], [7.48, 2.13, 11.26], [3.57, 10.98, 10.84], [10.61, 4.66, 9.72], [1.87, 9.82, 0.82], [1.02, 3.51, 11.38], [5.38, 10.01, 4.21], [0.23, 2.09, 2.02], [4.63, 6.21, 6.22], [10.95, 5.4, 0.74], [6.33, 5.86, 0.99], [5.23, 3.08, 4.56], [0.95, 9.46, 7.07], [9.01, 3.3, 8.05], [6.92, 8.13, 2.16], [9.33, 6.79, 9.9], [9.33, 8.51, 3.47], [4.79, 2.01, 6.82], [2.98, 0.45, 1.84], [7.89, 4.42, 10.18], [7.89, 10.94, 3.76], [11.23, 8.14, 5.26], [7.82, 3.29, 3.73], [10.32, 2.18, 4.29], [3.42, 5.21, 4.05], [2.94, 8.64, 9.7], [7.03, 10.09, 6.19], [9.27, 4.28, 5.53], [2.95, 2.86, 2.83], [10.44, 11.44, 3.1], [9.16, 7.44, 1.09], [9.65, 9.16, 10.68], [2.89, 6.33, 10.84], [3.22, 9.24, 5.69], [1.25, 4.8, 2.56], [6.82, 3.82, 6.67], [4.55, 7.57, 4.05], [6.25, 2.61, 8.96], [4.64, 7.71, 0.76], [5.44, 3.85, 11.09], [3.03, 9.47, 3.14]], "Si": [[8.39, 4.26, 6.88], [10.97, 8.9, 6.67], [4.93, 1.67, 5.24], [2.77, 4.43, 2.8], [11.3, 1.28, 3.34], [3.76, 10.09, 9.49], [6.78, 3.24, 10.35], [6.66, 10.81, 4.78], [5.62, 3.17, 7.59], [4.06, 9.1, 4.3], [3.27, 7.11, 9.46], [11.23, 5.29, 2.33], [4.2, 5.84, 7.72], [8.9, 11.36, 2.56], [2.34, 11.35, 0.39], [4.68, 6.08, 4.62], [1.86, 8.96, 2.15], [8.88, 7.78, 11.06], [2.7, 1.27, 3.2], [8.81, 10.45, 11.22], [6.25, 7.48, 0.81], [5.38, 4.58, 0.99], [8.49, 8.57, 2.09], [8.96, 1.72, 0.29], [9.11, 4.57, 9.11], [0.4, 2.03, 0.37], [3.32, 6.76, 0.8], [2.49, 9.85, 6.99], [9.06, 7.23, 8.32], [8.31, 9.64, 7.04], [6.83, 9.12, 9.67], [6.32, 3.85, 3.68], [11.06, 4.17, 11.19], [10.9, 8.12, 3.71], [9.39, 3.5, 4.12]]}}, "density": {"method": "The volume that VASP's r²SCAN+rVV10 gave after the learned potential's quench.", "known_error": "It was 4% from the measured density (root mean square) in 45 oxide glasses and dense films.", "g_per_cm3": 2.2}, "thermal_conductivity": {"method": "Calculated by the harmonic theory of Allen and Feldman, in r²SCAN+rVV10 without spin, by our plane-wave PAW DFT code. That relaxed the cell's atoms again at its volume, to 0.003 eV/Å, and found its force constants by perturbation theory, at 500 eV and Γ. They were interpolated to 4×4×4 wavevectors, with the long-ranged forces of the Born charges. A mode's diffusivity sums its couplings to the others by the heat flux, and we gave that sum's delta function a Gaussian's standard deviation of 1.5 meV, which is four spacings of the lower half of the modes. The modes have Bose–Einstein statistics, and the structure is frozen at every temperature. Anharmonicity, the long free paths of sound waves, any electrons' heat and a film's interfaces are left out.", "known_error": "It usually reads low, and it failed its check on films. For about 55 bulk oxide glasses at room temperature, it gave a median 0.8 of the measured value, and 0.65 to 1.1 for eight in ten. About a quarter of those were measured as diffusivities, which we multiplied by our own heat capacities. For 19 oxide and nitride films the median was 0.8 too, but that range was 0.5 to 1.6, and it predicted the changes between one laboratory's films no better than assuming none. In–Zn and In–Ga–Zn oxides read 0.45 to 0.75, and no oxide of Hf or Zr could be checked. Other temperatures are nearly unchecked, and the cold values can be much lower still, as Si₃N₄'s was at 100 K.", "at_300_k_w_per_m_k": 0.896, "along_x_y_and_z_at_300_k_w_per_m_k": [0.868, 0.821, 0.998], "by_temperature_w_per_m_k": {"100 K": 0.428, "150 K": 0.61, "200 K": 0.736, "250 K": 0.827, "300 K": 0.896, "400 K": 0.99, "500 K": 1.05, "600 K": 1.09}}, "dielectric_response": {"method": "Perturbation theory in r²SCAN+rVV10 by our DFT code, on a shifted 2×2×2 mesh, with the ions' part from the harmonic modes at Γ. One soft mode can dominate that part in a cell.", "known_error": "These weren't themselves checked against measurements. In 356 oxide cells both constants were a median 2% above those of a method in VASP, whose static constant erred by about 25% against measured oxides. That one was 1.6 to 1.8 times too high for five of nine films with much La or Zr, and only 0.4 to 0.6 of the four highest measured constants, those of Nb₂O₅, SrTa₂O₆, LaLuO₃ and a bismuth borate.", "electronic_dielectric_constant": 2.26, "static_dielectric_constant": 4.03, "mean_born_charges_e": {"N": -1.83, "O": -1.63, "Si": 3.13}}, "run_times": ["r²SCAN+rVV10 relaxation, perturbation theory with a field and Allen–Feldman sums in our DFT code (101 atoms): 412 s on 16 vCPUs (AMD EPYC)."]}